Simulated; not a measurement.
{"formula": "Sc11Sb3O24", "space_group": "P1", "property": "refractive index and optical absorption", "method": {"name": "r²SCAN by independent particles, moved to HSE06's gap, without excitons, local fields, phonons or spin–orbit coupling", "program": "dft", "known_error": "In our tests on 54 crystals with direct gaps over 1.2 eV, it missed the refractive index measured below the gap by 3% on average, while Abbe numbers were about a quarter too high, and absorption near the edge was often only half the measured."}, "notes": ["If p, d or f levels of Sb form a band edge, spin–orbit coupling mixes them, which can brighten a weak or forbidden transition, though not one that parity forbids, and can shrink the spread between polarisations.", "The remaining notes are on the crystal's structure and ground state.", "The gap in r²SCAN is typically 20 to 30% too narrow, by our tests."], "structure": {"cell": {"a": 7.86, "b": 7.888, "c": 7.935, "alpha": 71.56, "beta": 72.62, "gamma": 72.35}, "sites": [["Sc", "1a", 0, 0, 0], ["Sc", "1a", 0.0212, 0.7953, 0.6691], ["Sc", "1a", 0.1818, 0.3536, 0.8816], ["Sc", "1a", 0.218, 0.1567, 0.5544], ["Sc", "1a", 0.3196, 0.9736, 0.214], ["Sc", "1a", 0.5068, 0.5031, 0.4774], ["Sc", "1a", 0.5388, 0.287, 0.1694], ["Sc", "1a", 0.6856, 0.8661, 0.377], ["Sc", "1a", 0.7216, 0.6536, 0.0587], ["Sc", "1a", 0.8344, 0.4632, 0.6965], ["Sc", "1a", 0.895, 0.1862, 0.3487], ["Sb", "1a", 0.1105, 0.583, 0.2764], ["Sb", "1a", 0.4028, 0.6781, 0.8335], ["Sb", "1a", 0.6076, 0.0784, 0.7726], ["O", "1a", 0.0234, 0.3567, 0.4059], ["O", "1a", 0.0244, 0.2385, 0.7824], ["O", "1a", 0.1006, 0.1696, 0.1088], ["O", "1a", 0.1154, 0.9936, 0.4566], ["O", "1a", 0.1883, 0.8123, 0.1583], ["O", "1a", 0.2029, 0.8896, 0.781], ["O", "1a", 0.2497, 0.5113, 0.0394], ["O", "1a", 0.2905, 0.581, 0.6917], ["O", "1a", 0.3346, 0.4387, 0.3627], ["O", "1a", 0.3819, 0.2088, 0.6888], ["O", "1a", 0.4405, 0.0706, 0.364], ["O", "1a", 0.4739, 0.1585, 0.9992], ["O", "1a", 0.5187, 0.8399, 0.9004], ["O", "1a", 0.5278, 0.7498, 0.2784], ["O", "1a", 0.5973, 0.6721, 0.6063], ["O", "1a", 0.6058, 0.4923, 0.9364], ["O", "1a", 0.6953, 0.3051, 0.6351], ["O", "1a", 0.6965, 0.4086, 0.2594], ["O", "1a", 0.7481, 0.9874, 0.5529], ["O", "1a", 0.7803, 0.0863, 0.1882], ["O", "1a", 0.8282, 0.9356, 0.8676], ["O", "1a", 0.8881, 0.7168, 0.1847], ["O", "1a", 0.9379, 0.5627, 0.8614], ["O", "1a", 0.9737, 0.6612, 0.503]], "relaxed_in": "r²SCAN", "starting_structure": "a guess, made by putting other elements into another crystal's structure, and relaxing or resizing it with learned potentials"}, "values": {"refractive_index_at_long_wavelengths": 2.01, "electronic_permittivity": 4.04, "refractive_index_at_589_nm": 2.05, "refractive_index_at_589_nm_by_polarisation": {"at 29° from c": 2.03, "at 31° from a": 2.05, "at 45° from b": 2.06}, "birefringence_at_long_wavelengths": 0.024, "birefringence_at_589_nm": 0.026, "abbe_number": 38, "onset_of_direct_absorption_at_1_per_μm_eV": 4.8, "onset_above_band_gap_eV": 0.08, "onset_of_direct_absorption_at_10_per_μm_eV": 6.07, "direct_absorption_at_589_nm_per_μm": 0, "efficiency_of_an_ideal_solar_cell_0.5_μm_thick_by_direct_absorption_percent": 0.0}, "ground_state": {"method": "r²SCAN", "program": "dft", "energy_above_hull_meV_per_atom": 0, "magnetic_order": "none"}, "notes_on_the_results": {"notes": ["Every transition is moved up by 1.07 eV, which makes the least direct gap 4.72 eV, as in HSE06. That is also its band gap.", "The transition across r²SCAN's least direct gap, at Γ, is weak: its Kane energy 2|p|²/m is 0.50 eV, as a mean over polarisations. The first transition at that point whose mean Kane energy is 1 eV or more lies 2.29 eV higher.", "Some polarisation reaches 1 per μm at 4.73 eV, and at 4.98 eV all of them do, a spread of 0.25 eV. The first polarisation lies at 34° from b and the last at 42° from c, 81° apart.", "Up to 12 eV, the mean ε₂, smoothed by 0.1 eV, has peaks of 0.56 at 5.3 eV and 7.4 at 9.8 eV.", "The onsets share the error of HSE06's gap. In our tests on crystals other than halides to which it gave 4 to 6 eV, HSE06 missed 14 measured band gaps by 0.4 eV on average, nearly always too narrow, and 28 edges of absorption by as much, either way."]}, "run_times": {"this_property": ["HSE06 single point with band energies (38 atoms, 12 k-points, bands at 8 k-points): 72 s on 16 vCPUs (AMD EPYC).", "r²SCAN single point with independent-particle optics (38 atoms, 36 k-points, 310 bands, k·p interpolation between the k-points): 87 s on 16 vCPUs (AMD EPYC).", "r²SCAN single point with independent-particle optics (38 atoms, 36 k-points, 1 k-point for the optics, 116 empty bands): 38 s on 16 vCPUs (AMD EPYC).", "Together these used 53 vCPU-minutes."]}}